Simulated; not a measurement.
{"material": "amorphous LaAlO₃", "defect": "P in place of Al", "method": "These results are calculated by density functional theory, in the hybrid HSE06 unless a key names another functional. The film is modelled by 6 periodic cells, with no surface, which were chosen from 8 for a low energy and a wide gap. First the learned potential PET-MAD-S 1.6 quenched them from the melt at about 60 K/ps, with springs to keep hot anions from pairing. r²SCAN then aged each by keeping whichever of over 100 local disturbances lowered it, and r²SCAN+rVV10 relaxed it to zero stress. Plain r²SCAN then relaxed its atoms once more. Each site is a random Al atom of a cell. The film only relaxes about the defect, and isn't melted or annealed with it, so an impurity that was there during growth may be bonded otherwise. Our plane-wave PAW DFT code relaxed each charge at fixed volume and spin, first in r²SCAN (500 eV) from distorted starts and from the neighbouring charges' structures, and then in HSE06 (450 eV) from the best of those, at the k-point (¼, ¼, ¼), with Γ too for the band edges. Spin–orbit coupling and zero-point motion are left out. Charged cells have Kumagai and Oba's correction, and vertical levels that of Gake et al., both in our own code, with the film's dielectric constants from perturbation theory in r²SCAN, at Γ in one to three of its cells.", "known_error": "In our tests, mostly on vacancies, H and main-group guests in oxides and nitrides, a site's thermodynamic level in HSE06 moved by 0.05 eV in VASP at the same structures (root mean square), by 0.2 in a cell four times as large, and by 0.2 with 60% more starts, which moved a mean of six sites by 0.1. Most hardly moved, and a few by 1 eV or more. Those starts moved HSE06's vertical levels by 0.4 eV, and formation energies in both HSE06 and r²SCAN by 0.2, apart from two sites in Si₃N₄. Where we compared them, HSE06's gaps of such cells lay from about 1.5 eV under measured ones (SiO₂ and AlN) to about 1 over (Nb₂O₅), so whether a level near an edge is in a real film's gap isn't settled.", "check_against_measurements": "In HSE06, eleven vertical levels in amorphous oxides were 0.9 eV from measured absorption, photoemission and detrapping energies (root mean square), which misses our bar of 0.6, though an absorption also has the attraction that these leave out. The error in a change was 1.2 eV, against 2.1 for predicting none. HSE06's thermodynamic levels in two silicate glasses failed against redox potentials in melts: under 80% of pairs were in order, and changes were worse than predicting none. A melt compensates each charge and these cells don't, and the errors follow the defect's charge, by about 1 eV for each unit.", "definitions": "A level is the Fermi level at which two relaxed charges are equal in energy, whatever barrier lies between them. A vertical level keeps the atoms of its first charge, and has no attraction between electron and hole. Each method's edges are its own highest filled and lowest empty levels of the same cell with nothing added. They can be tail states, and they and the film's own traps can lie on the miscoordinated atoms that a fast quench leaves. U is the level at which a charge gains an electron less that at which it loses one. It is given only at sites where every carrier is on or beside the defect, and the spin on the P changes in both steps with no bond between anions made or broken, so its mean needn't be the difference of the mean levels. A carrier counts as spread if under about half of it lies in a sphere of 15 atoms' volume. So small a cell can't hold a shallow, hydrogen-like state. A state with no unpaired electron is spin-restricted. Each method has its own state of each charge, which is the lowest that it found, except that one with a spread carrier has to be 0.7 eV lower to count, and one with a carrier trapped elsewhere 0.5 eV. Charges that weren't tried can be lower, as the film itself can trap further carriers. A bond is any contact within 0.45 Å of the covalent radii's sum that no third atom bridges at over 80°. Formation energies have the Fermi level at the method's own valence edge, and exchange atoms with black P and fcc Al. They leave out what the glass itself gained, where undoing the defect shows a gain. If the P held all the change, its formal valence would be the charge plus 3. An atom's spin or share is that in its Voronoi cell.", "charges_tried": ["+2", "+1", "0", "−1"], "site": "3 of 6", "place_angstrom": [10.69, 9.24, 0.41], "bonds_of_the_Al_that_was_there_in_r2scan": "O at 1.76, O at 1.77, O at 1.78, O at 1.83 Å", "the_host_cells_atoms_by_number_of_bonds_in_r2scan": {"Al": {"4": 19, "5": 2}, "La": {"6": 5, "7": 14, "8": 1, "9": 1}, "O": {"3": 23, "4": 38, "5": 2}}, "structure_before_relaxing_made_from_the_r2scan_host": {"lattice_angstrom": [[11.332, 0.289, -0.009], [0.288, 11.696, -0.043], [-0.014, -0.048, 11.391]], "positions_angstrom": {"Al1": [4.22, 6.89, 7.41], "Al2": [6.36, 9.76, 7.39], "Al3": [9.14, 10.61, 2.64], "Al4": [6.61, 5.69, 11.42], "Al5": [6.02, 2.15, 4.17], "Al6": [5.39, 3.03, 1.18], "Al7": [9.27, 9.07, 5.25], "Al8": [6.73, 0.78, 8.24], "Al9": [2.46, 10.74, 2.76], "Al10": [7.41, 11.11, 5.25], "Al11": [1.83, 2.21, 9.28], "Al12": [9.64, 5.77, 4.71], "Al13": [2.27, 3.76, 0.57], "Al14": [2.52, 9.67, 0.08], "Al15": [8.37, 2.14, 6.21], "Al16": [7.69, 10.4, 10.29], "Al17": [0.33, 8.42, 3.4], "Al18": [1.83, 5.72, 2.81], "Al19": [10.42, 1.6, 8.35], "Al20": [4.08, 7.48, 1.73], "La21": [7.16, 7.53, 2.71], "La22": [0.74, 7.24, 6.71], "La23": [10.28, 5.28, 1.05], "La24": [4.07, 8.84, 4.82], "La25": [1.41, 10.44, 8.62], "La26": [11.18, 1.09, 0.65], "La27": [5.16, 8.24, 10.09], "La28": [1.58, 6.44, 10.12], "La29": [5.7, 11.02, 2.06], "La30": [7.32, 6.85, 6.57], "La31": [8.86, 7.44, 9.9], "La32": [4.57, 4.0, 8.62], "La33": [3.71, 0.55, 6.22], "La34": [1.33, 3.65, 6.16], "La35": [4.19, 0.34, 10.24], "La36": [10.05, 4.83, 7.87], "La37": [11.36, 0.13, 5.2], "La38": [4.44, 5.01, 4.81], "La39": [2.5, 2.06, 3.14], "La40": [8.19, 2.7, 10.36], "La41": [8.75, 2.63, 3.09], "O42": [0.9, 5.41, 8.15], "O43": [11.14, 5.66, 5.6], "O44": [5.4, 5.62, 7.05], "O45": [6.68, 6.4, 9.81], "O46": [0.99, 8.23, 8.74], "O47": [1.59, 5.32, 1.06], "O48": [2.4, 3.65, 10.2], "O49": [7.17, 2.9, 5.22], "O50": [5.68, 11.31, 8.11], "O51": [2.44, 10.52, 6.48], "O52": [1.12, 2.66, 1.25], "O53": [5.78, 10.42, 5.69], "O54": [2.11, 4.34, 3.9], "O55": [7.66, 9.73, 2.36], "O56": [4.38, 2.38, 4.61], "O57": [1.89, 9.23, 3.41], "O58": [7.91, 9.44, 6.34], "O59": [3.21, 10.84, 1.17], "O60": [9.77, 1.91, 5.15], "O61": [5.22, 8.37, 7.45], "O62": [3.37, 9.92, 9.95], "O63": [4.96, 8.77, 2.56], "O64": [3.75, 3.53, 1.46], "O65": [8.91, 7.47, 4.58], "O66": [0.89, 0.22, 2.89], "O67": [9.0, 2.55, 7.82], "O68": [10.5, 9.46, 2.22], "O69": [1.67, 1.52, 5.32], "O70": [3.71, 6.55, 9.04], "O71": [6.22, 3.98, 11.37], "O72": [3.38, 6.54, 3.02], "O73": [3.4, 4.09, 6.66], "O74": [10.83, 7.5, 11.33], "O75": [9.23, 0.47, 2.06], "O76": [9.17, 9.74, -0.37], "O77": [10.13, 1.41, 10.04], "O78": [1.7, 0.75, 10.23], "O79": [11.07, 11.86, 7.42], "O80": [11.04, 9.12, 5.07], "O81": [8.59, 5.1, 5.97], "O82": [5.89, 6.99, 4.61], "O83": [8.08, 6.33, 0.85], "O84": [9.42, 4.93, 10.08], "O85": [7.49, 0.6, 6.64], "O86": [9.46, 3.07, 0.93], "O87": [0.76, 9.86, 11.37], "O88": [0.43, 2.48, 8.23], "O89": [7.25, 9.23, 8.97], "O90": [6.58, 0.5, 3.95], "O91": [6.18, 2.37, 8.69], "O92": [3.1, 7.04, 6.08], "O93": [3.8, 11.29, 3.76], "O94": [7.56, 0.32, 9.71], "O95": [3.06, 8.03, 0.41], "O96": [5.42, 6.73, 0.87], "O97": [9.02, 10.65, 4.44], "O98": [5.25, 1.35, 0.69], "O99": [0.45, 6.73, 3.13], "O100": [9.46, 4.92, 3.2], "O101": [3.29, 1.79, 8.36], "O102": [9.52, 7.13, 7.76], "O103": [6.15, 10.3, -0.23], "O104": [6.32, 3.06, 2.68], "P105": [10.69, 9.24, 0.41]}}, "gap_in_hse06_ev": 5.32, "gap_in_r2scan_ev": 4.25, "levels": [{"charges": "+2/+1", "above_valence_edge_in_hse06_ev": 4.37, "below_conduction_edge_in_hse06_ev": 0.95, "above_valence_edge_in_r2scan_ev": 3.46}, {"charges": "+1/0", "above_valence_edge_in_hse06_ev": 2.23, "below_conduction_edge_in_hse06_ev": 3.09, "above_valence_edge_in_r2scan_ev": 1.55}, {"charges": "0/−1", "above_valence_edge_in_hse06_ev": 4.6, "below_conduction_edge_in_hse06_ev": 0.72, "above_valence_edge_in_r2scan_ev": 3.74}, {"charges": "+2/0", "above_valence_edge_in_hse06_ev": 3.3, "below_conduction_edge_in_hse06_ev": 2.02, "above_valence_edge_in_r2scan_ev": 2.5}], "vertical_levels": [{"from_charge": "+1", "to_charge": "+2", "above_valence_edge_in_hse06_ev": 0.84, "below_conduction_edge_in_hse06_ev": 4.49}, {"from_charge": "+1", "to_charge": "0", "above_valence_edge_in_hse06_ev": 4.67, "below_conduction_edge_in_hse06_ev": 0.65}, {"from_charge": "0", "to_charge": "+1", "above_valence_edge_in_hse06_ev": 0.2, "below_conduction_edge_in_hse06_ev": 5.12}, {"from_charge": "−1", "to_charge": "0", "above_valence_edge_in_hse06_ev": 1.87, "below_conduction_edge_in_hse06_ev": 3.46}], "u_by_charge_in_hse06_ev": {"+1": -2.14, "0": 2.37}, "states_in_hse06": [{"charge": "+2", "unpaired_electrons": 0, "lowest_of_the_charges_tried_at_fermi_levels": "below 3.30 eV", "formation_energy_in_r2scan_ev": -0.39, "correction_included_in_hse06_ev": 0.52, "bonds_of_the_added_P": "O at 1.50, O at 1.55, O at 1.56, O at 1.61 Å", "unpaired_electrons_tried_in_either_method": [0], "starts": {"HSE06": 1, "r²SCAN": 10}, "largest_force_ev_per_angstrom": 0.034, "relaxed_positions_of_atoms_that_moved_over_0.15_angstrom": {"Al10": [7.36, 11.29, 5.19], "Al12": [9.63, 5.65, 4.81], "Al15": [8.37, 2.94, 6.17], "La23": [10.4, 5.2, 1.2], "La26": [11.09, 1.24, 0.63], "La36": [10.24, 4.85, 8.11], "La37": [11.08, 0.37, 5.15], "La40": [7.87, 2.37, 10.5], "La41": [8.55, 2.66, 3.02], "O42": [1.08, 5.43, 8.04], "O45": [6.84, 6.41, 9.81], "O47": [1.74, 5.32, 1.01], "O49": [6.9, 3.08, 5.23], "O51": [2.54, 10.38, 6.5], "O52": [0.91, 2.83, 1.28], "O56": [4.25, 2.26, 4.58], "O58": [7.98, 9.19, 6.48], "O60": [9.63, 2.19, 5.12], "O64": [3.66, 3.11, 1.26], "O65": [8.87, 7.32, 4.67], "O67": [8.9, 2.69, 7.88], "O74": [10.94, 7.9, 11.61], "O76": [9.47, 9.93, -0.19], "O77": [10.0, 1.49, 10.05], "O81": [8.69, 4.78, 6.1], "O84": [10.44, 5.6, 10.27], "O86": [9.32, 3.12, 0.9], "O87": [0.66, 9.89, 11.56], "O89": [7.35, 9.16, 9.08], "O90": [6.59, 0.6, 3.83], "O91": [6.01, 2.19, 8.82], "O94": [7.64, 0.22, 9.56], "O98": [5.71, 1.38, 0.48], "O101": [3.19, 1.65, 8.35], "O102": [9.4, 6.96, 7.88], "O104": [6.13, 3.15, 2.69], "P105": [10.73, 9.4, 0.53]}}, {"charge": "+1", "unpaired_electrons": 1, "carriers": "on or beside the defect", "formation_energy_in_r2scan_ev": 3.07, "correction_included_in_hse06_ev": 0.14, "bonds_of_the_added_P": "O at 1.53, O at 1.61, O at 1.63, O at 2.11 Å", "atoms_with_most_spin": [{"atom": "P105", "spin": 0.44}, {"atom": "O68", "spin": 0.21, "from_the_added_atom_angstrom": 2.1, "bonds": "Al at 1.77, Al at 1.78, P at 2.11 Å"}, {"atom": "O76", "spin": 0.14, "from_the_added_atom_angstrom": 1.6, "bonds": "P at 1.63, Al at 1.89, La at 2.54 Å"}], "other_minima": [{"uncorrected_energy_over_this_in_hse06_ev": 0.16, "unpaired_electrons": 1}], "unpaired_electrons_tried_in_either_method": [1], "starts": {"HSE06": 2, "r²SCAN": 17}, "largest_force_ev_per_angstrom": 0.032, "relaxed_positions_of_atoms_that_moved_over_0.15_angstrom": {"Al5": [5.88, 2.21, 4.16], "Al8": [6.67, 0.8, 8.1], "Al10": [7.36, 11.34, 5.18], "Al12": [9.63, 5.64, 4.85], "Al15": [8.35, 2.91, 6.18], "Al19": [10.27, 1.63, 8.37], "La23": [10.39, 5.2, 1.23], "La26": [11.09, 1.21, 0.66], "La31": [8.96, 7.47, 10.02], "La36": [10.24, 4.86, 8.13], "La37": [11.06, 0.35, 5.14], "La40": [7.86, 2.36, 10.5], "La41": [8.54, 2.66, 3.04], "O42": [1.07, 5.41, 8.08], "O49": [6.9, 3.12, 5.2], "O51": [2.58, 10.39, 6.52], "O52": [0.9, 2.83, 1.3], "O56": [4.24, 2.3, 4.61], "O58": [7.96, 9.19, 6.49], "O60": [9.61, 2.19, 5.13], "O64": [3.64, 3.15, 1.27], "O65": [8.91, 7.33, 4.71], "O67": [8.89, 2.69, 7.9], "O68": [10.52, 9.52, 2.47], "O74": [10.85, 8.07, 11.61], "O75": [9.25, 0.53, 2.23], "O76": [9.38, 9.92, -0.62], "O77": [9.99, 1.46, 10.07], "O81": [8.67, 4.77, 6.13], "O84": [10.47, 5.65, 10.3], "O85": [7.37, 0.77, 6.53], "O86": [9.3, 3.13, 0.9], "O90": [6.57, 0.63, 3.83], "O91": [6.0, 2.25, 8.8], "O94": [7.59, 0.26, 9.5], "O97": [8.9, 10.6, 4.52], "O98": [5.7, 1.4, 0.47], "O102": [9.4, 6.96, 7.9], "O104": [6.11, 3.16, 2.69], "P105": [10.65, 9.62, 0.37]}}, {"charge": "0", "unpaired_electrons": 0, "carriers": "on or beside the defect", "lowest_of_the_charges_tried_at_fermi_levels": "above 3.30 eV and below 4.60 eV", "formation_energy_in_r2scan_ev": 4.62, "bonds_of_the_added_P": "O at 1.55, O at 1.66, O at 1.66 Å", "other_minima": [{"uncorrected_energy_over_this_in_hse06_ev": 0.17, "unpaired_electrons": 0}], "unpaired_electrons_tried_in_either_method": [0, 2], "starts": {"HSE06": 2, "r²SCAN": 36}, "largest_force_ev_per_angstrom": 0.017, "relaxed_positions_of_atoms_that_moved_over_0.15_angstrom": {"Al2": [6.46, 9.73, 7.27], "Al5": [5.84, 2.24, 4.15], "Al7": [9.3, 9.02, 5.11], "Al8": [6.66, 0.83, 8.09], "Al10": [7.37, 11.4, 5.16], "Al12": [9.62, 5.51, 4.91], "Al15": [8.28, 2.84, 6.21], "Al16": [7.7, 10.4, 10.1], "Al17": [0.27, 8.35, 3.67], "Al19": [10.27, 1.59, 8.4], "La21": [7.29, 7.58, 2.79], "La22": [0.84, 7.09, 6.62], "La23": [10.38, 5.14, 1.26], "La25": [1.42, 10.35, 8.45], "La30": [7.42, 6.82, 6.7], "La31": [9.0, 7.45, 10.05], "La34": [1.44, 3.56, 6.22], "La36": [10.22, 4.79, 8.16], "La37": [10.99, 0.32, 5.13], "La40": [7.86, 2.35, 10.51], "La41": [8.52, 2.58, 3.06], "O42": [1.08, 5.33, 8.12], "O43": [11.11, 5.43, 5.8], "O45": [6.84, 6.43, 9.86], "O49": [6.86, 3.16, 5.19], "O51": [2.67, 10.33, 6.52], "O52": [0.87, 2.82, 1.3], "O53": [5.9, 10.46, 5.59], "O55": [7.62, 9.85, 2.26], "O56": [4.21, 2.28, 4.62], "O58": [7.96, 9.18, 6.34], "O60": [9.56, 2.14, 5.16], "O64": [3.62, 3.14, 1.28], "O65": [8.95, 7.2, 4.81], "O67": [8.87, 2.63, 7.94], "O68": [9.97, 9.03, 3.14], "O69": [1.53, 1.44, 5.34], "O74": [10.89, 8.09, 11.57], "O75": [9.33, 0.47, 2.29], "O76": [9.42, 9.92, -0.75], "O77": [9.99, 1.44, 10.1], "O80": [11.08, 9.12, 5.38], "O81": [8.63, 4.7, 6.2], "O84": [10.47, 5.6, 10.35], "O85": [7.33, 0.88, 6.5], "O86": [9.27, 3.08, 0.92], "O87": [0.71, 9.94, 11.09], "O90": [6.54, 0.68, 3.8], "O91": [5.99, 2.26, 8.82], "O94": [7.61, 0.26, 9.46], "O96": [5.52, 6.86, 0.85], "O97": [8.92, 10.76, 4.56], "O98": [5.69, 1.42, 0.45], "O99": [0.59, 6.67, 3.44], "O100": [9.45, 4.74, 3.36], "O102": [9.43, 6.91, 7.95], "O104": [6.08, 3.19, 2.68], "P105": [10.65, 9.67, 0.33]}}, {"charge": "−1", "unpaired_electrons": 1, "carriers": "on or beside the defect", "lowest_of_the_charges_tried_at_fermi_levels": "above 4.60 eV", "formation_energy_in_r2scan_ev": 8.36, "correction_included_in_hse06_ev": 0.07, "bonds_of_the_added_P": "O at 1.55, O at 1.64 Å", "atoms_with_most_spin": [{"atom": "P105", "spin": 0.6}, {"atom": "O74", "spin": 0.1, "from_the_added_atom_angstrom": 1.6, "bonds": "P at 1.55, La at 2.51, La at 2.60, La at 3.14 Å"}], "other_minima": [{"uncorrected_energy_over_this_in_hse06_ev": 0.35, "unpaired_electrons": 1}], "unpaired_electrons_tried_in_either_method": [1], "starts": {"HSE06": 2, "r²SCAN": 19}, "largest_force_ev_per_angstrom": 0.03, "relaxed_positions_of_atoms_that_moved_over_0.15_angstrom": {"Al2": [6.33, 9.8, 7.22], "Al4": [6.81, 5.74, 11.45], "Al7": [9.35, 9.07, 4.99], "Al8": [6.66, 0.82, 8.08], "Al12": [9.62, 5.55, 4.9], "Al14": [2.78, 9.69, 0.0], "Al15": [8.38, 2.91, 6.21], "Al16": [7.52, 10.34, 10.12], "Al18": [2.0, 5.74, 2.85], "Al19": [10.28, 1.64, 8.39], "Al20": [4.26, 7.49, 1.69], "La21": [7.36, 7.57, 2.77], "La23": [10.44, 5.11, 1.26], "La27": [5.25, 8.18, 9.97], "La30": [7.46, 6.95, 6.74], "La31": [9.14, 7.61, 10.14], "La35": [4.26, 0.41, 10.12], "La36": [10.22, 4.87, 8.18], "La37": [11.16, 0.23, 5.27], "La38": [4.67, 4.97, 4.81], "La40": [7.87, 2.26, 10.57], "La41": [8.61, 2.51, 3.09], "O42": [1.09, 5.34, 8.08], "O43": [11.12, 5.5, 5.76], "O45": [6.96, 6.45, 9.85], "O47": [1.74, 5.3, 1.11], "O49": [6.92, 3.12, 5.23], "O52": [0.95, 2.76, 1.28], "O55": [7.54, 9.85, 2.51], "O58": [7.91, 9.4, 6.12], "O60": [9.66, 2.19, 5.18], "O61": [5.21, 8.37, 7.28], "O62": [3.46, 9.98, 9.83], "O64": [3.71, 3.13, 1.27], "O65": [8.96, 7.25, 4.83], "O67": [8.89, 2.67, 7.94], "O68": [9.93, 9.01, 3.08], "O72": [3.57, 6.52, 2.95], "O73": [3.53, 4.16, 6.63], "O74": [11.18, 7.92, 11.57], "O76": [8.8, 9.66, -0.39], "O80": [11.12, 9.16, 5.26], "O81": [8.64, 4.78, 6.21], "O83": [8.31, 6.27, 0.89], "O84": [10.58, 5.58, 10.36], "O85": [7.36, 0.74, 6.52], "O87": [1.01, 9.86, 11.21], "O89": [7.14, 9.22, 8.77], "O90": [6.62, 0.61, 3.85], "O91": [6.03, 2.28, 8.81], "O94": [7.51, 0.22, 9.5], "O95": [3.27, 8.04, 0.33], "O96": [5.65, 6.81, 0.87], "O97": [9.1, 10.87, 4.5], "O98": [5.78, 1.43, 0.46], "O99": [0.63, 6.7, 3.31], "O100": [9.43, 4.76, 3.37], "O102": [9.51, 7.03, 7.91], "O103": [5.99, 10.35, -0.37], "O104": [6.17, 3.13, 2.72], "P105": [11.4, 9.36, 0.85]}}]}